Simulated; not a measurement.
{"formula": "Hf2ZrRu3", "space_group": "P4/mmm", "property": "orbital make-up of the electronic states", "method": {"name": "r²SCAN, with Löwdin's projections of the states", "program": "our DFT code", "known_error": "In our tests on 61 crystals, our DFT code and VASP agreed within 0.05 eV on a centre and 1 point on a share nine times in ten, but another choice of orbitals often changes a share by 10 to 60% of itself, and typically moves a centre by 0.1 eV, or by 0.3 for an early metal's d and 0.7 for a metal's p."}, "notes": ["Our DFT code projects the states on free atoms' orbitals, made orthogonal by Löwdin's method, and our own script averages over energy, so counts and shares are approximate.", "A shell's centre is the mean energy of the middle 80% of its filled states, over all its element's atoms, and its marks are the means around their 10% and 90% points. Its count includes its share of the bonds, so a formally empty shell has one too.", "Energies are from the Fermi level, and states are counted down to −12 eV, or −17 for Hf 5d and Zr 4d. A shell may have gaps between its marks, so its centre is a mean and needn't be a level. Weight in a distant band can pull a mark far out, and the centre too.", "Densities of states are of both spins, and are converged to about 5%, except beside narrow peaks and in dips. Those at the Fermi level are averaged over about 0.1 eV, so beside a steep edge they take in its tail.", "The rest of the states lies in shells that aren't named, such as most elements' outer s, or in no orbital, as between the atoms. Most metals' empty p shells aren't projected on, so their neighbours' counts and shares take in part of that weight.", "These states are calculated without spin–orbit coupling, which would split Hf 5d."], "values": {"filled_shells": {"Hf 5d": {"electrons_per_atom": 2.8, "centre_eV": -3.1, "lower_mark_eV": -4.8, "upper_mark_eV": -1.2}, "Zr 4d": {"electrons_per_atom": 2.9, "centre_eV": -3.01, "lower_mark_eV": -4.6, "upper_mark_eV": -1.2}, "Ru 4d": {"electrons_per_atom": 7.4, "centre_eV": -2.89, "lower_mark_eV": -4.4, "upper_mark_eV": -1.6}}, "states_at_the_fermi_level_per_eV_per_atom": 0.2, "mean_states_per_eV_per_atom_in_ranges_from_the_fermi_level": {"−1.5 to 0 eV": 0.42, "−0.3 to 0 eV": 0.2, "0 to 0.3 eV": 0.23, "0 to 1.5 eV": 0.83}, "shares_at_the_fermi_level_percent": {"Ru 4d": 31, "Hf 5d": 28, "Zr 4d": 21, "the rest": 20}, "states_at_the_fermi_level_per_eV_per_atom_of_its_element": {"Hf 5d": 0.17, "Zr 4d": 0.25, "Ru 4d": 0.12}}, "structure": {"cell": {"a": 3.24, "c": 9.719}, "sites": [["Hf", "2g", 0, 0, 0.3341], ["Zr", "1a", 0, 0, 0], ["Ru", "1d", 0.5, 0.5, 0.5], ["Ru", "2h", 0.5, 0.5, 0.1688]], "relaxed_in": "r²SCAN", "starting_structure": "a calculated one from the Open Quantum Materials Database"}, "ground_state": {"method": "r²SCAN", "program": "our DFT code", "energy_above_hull_meV_per_atom": 1, "magnetic_order": "none"}, "notes_on_the_results": {"notes": ["Within 1.5 eV of the Fermi level the density of states, per eV and atom and averaged over about 0.1 eV, is highest (1.28) at +0.95 eV. Within 1.5 eV of the Fermi level it is lowest (0.19) at +0.05 eV."]}, "run_times": {"this_property": ["Our DFT code, r²SCAN single point with density of states (6 atoms, 484 k-points, 2,800-point k-mesh for the density of states): 39 s on 4 vCPUs (AMD EPYC)."]}}